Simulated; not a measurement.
{"fragment": "CCHCO", "formula": "C3HO", "face": "Ir(100)", "about": "Part of a network of reactions for the thermal atomic layer deposition of Ir on itself. The slab was cut from the crystal at rev-vdW-DF2's lattice (a = 3.859 Å), and is 7.7 Å thick, with its lowest 60% of atoms held. In rev-vdW-DF2 its surface energy is 22% above that of the lowest face that was tried, (111). In rev-vdW-DF2's tests of this slab with Cl, CO and an adatom, a finer k-mesh than the energies' moved an energy of adsorption by up to 0.009 eV (0.5%), a wider cell (where the site was the same) by 0.02 eV (0.9%), and more held layers by 0.06 eV (3.3%), where the percentages are of those energies' mean size. This face is as it was cut. A real clean Ir(100) takes on a denser, nearly hexagonal top layer, which many adsorbates undo, and which wasn't calculated.", "method": "Plane-wave PAW DFT. rev-vdW-DF2 made the structures and vibrations, from starts that learned potentials proposed, and r²SCAN+rVV10, optB88-vdW and RPBE are single points on those structures. optB88-vdW is close kin to rev-vdW-DF2, so their agreement shows little, and RPBE has no dispersion, so it binds large fragments too weakly. A star marks what is adsorbed. Each fragment is alone in its cell on a clean face, where a film that grows is crowded and rough. Energies are electronic, with no zero-point energy unless they say so. The slab is Ir80, with its lowest 48 atoms held, in a cell of 1.19 nm² by 25 Å, with a dipole correction. Its k-mesh is 2×2 shifted for structures and 3×3 shifted for energies, which are extrapolated from a Gaussian smearing of 0.2 eV. Each energy had a search for lower electronic states. rev-vdW-DF2's also tested for a magnet, and the other methods have spin only where it found one. Free molecules and solids were relaxed in rev-vdW-DF2 too, in cells and meshes of their own, and each method has one cutoff for them and the slab. Atoms count as bonded within 1.22 times the sum of their covalent radii plus 0.1 Å, and hollows of different stacking aren't told apart. Wavenumbers are with the slab held still, so by the reduced mass the stretch of a bond to one of its atoms is too low, by up to about half where that atom is much the lighter.", "search": "The learned potential PET-MAD relaxed 112 starts, which were made by docking it at random sites. It then tried 64 changes to the lowest. Another learned potential relaxed 144 more starts. DFT relaxed 4 of the proposed structures.", "known_errors": ["Against 9 binding energies of H, O and small molecules on Ru, Rh and Ir, derived from measurements, the mean absolute error was 0.33 eV (29% of the mean size) in rev-vdW-DF2, 0.49 (43%) in r²SCAN+rVV10, 0.33 (29%) in optB88-vdW and 0.29 (25%) in RPBE. In rev-vdW-DF2, all of them were too strong. RPBE's error is mostly that of NH₃ and two alkanes, which it binds too weakly or not at all. In rev-vdW-DF2, 7 differences between them of over 0.2 eV (0.61 on average) were 25% off, and 100% had the right sign. So rev-vdW-DF2 missed our pass mark (0.2 eV and 25%, with differences under 50% off and 85% right in sign). Trends between faces are barely tested. No measured case had a halogen, a precursor or a large ligand, or was on Mo or a compound.", "A random 75 early fragments were searched again, about three times as hard and from another seed. In rev-vdW-DF2 that found a state over 0.1 eV lower (3% of a mean formation energy) in 6 of them, by at most 0.8 eV. The larger ones among them had had about 50 to 65 starts on PET-MAD, where later ones have 112."], "first_starts_that_became_something_else_on_PET-MAD": {"CCCO* + H*": 2, "CHCCO*": 1}, "formation_energy_eV": {"reaction": "3 CH4(g) + H2O(g) → CCHCO* + 6.5 H2(g)", "rev-vdW-DF2": 3.4, "r²SCAN+rVV10": 3.77, "optB88-vdW": 3.43, "RPBE": 4.51, "range": "1.11 eV, 29% of their mean size (0.37 eV without RPBE)", "signs": "agree"}, "in_rev-vdW-DF2": {"bonded": "C to 3 Ir; C to 1 Ir (×2)", "bonds_to_the_slab_Å": {"C1–Ir(s)": [1.95, 2.02, 2.42], "C2–Ir(s)": [2.23], "C4–Ir(s)": [2.07]}, "own_bonds_Å": {"C1–C2": 1.44, "C2–H3": 1.1, "C2–C4": 1.49, "C4–O5": 1.2}, "bader_charge_e": -0.47, "bader_charges_e": {"C1": -0.34, "C2": -0.08, "H3": 0.1, "C4": 0.89, "O5": -1.05}, "work_function_eV": {"clean": 5.81, "with_it": 5.81}, "d_band_centre_of_the_bonded_atoms_when_clean_eV": -2.02, "largest_move_of_a_slab_atom_Å": 0.15, "wavenumbers_cm-1": "60 149 214 294 370 407 468 560 668 807 917 1103 1249 1724 3008", "poses_and_their_eV_above_it_on_the_structures_mesh": [["C to 3 Ir; C to 1 Ir (×2)", 0.0], ["C to 3 Ir; C to 1 Ir (×2)", 0.1], ["C to 2 Ir; C to 1 Ir (×2)", 0.21], ["C to 2 Ir (×2); C to 1 Ir; O to 1 Ir", 0.33]], "structure_Å": "C1 0.00 0.00 1.19; C2 -0.19 -1.18 2.00; H3 -0.88 -1.19 2.85; C4 1.04 -2.03 2.04; O5 1.50 -2.66 2.95; Ir(s) -1.25 0.99 0.07; Ir(s) -1.17 -1.81 0.10; Ir(s) 1.48 0.85 0.11; Ir(s) 1.60 -1.89 0.05"}, "run_times": ["a search for a fragment's poses with the learned potential PET-MAD (85 atoms): 954 s on 16 vCPUs (Intel Xeon).", "relaxations with a learned potential, and not DFT (85 atoms): 24 s on one shared H100.", "rev-vdW-DF2 relaxation of a slab, 5 runs (80 to 85 atoms): 58 to 232 s each on 16 vCPUs (AMD EPYC, Intel Xeon).", "rev-vdW-DF2 single point on a slab, with a search for lower electronic states, 3 runs (80 to 85 atoms): 29 to 641 s each on 16 vCPUs (AMD EPYC, Intel Xeon).", "r²SCAN+rVV10 single point on a slab, with a search for lower electronic states, 2 runs (80 to 85 atoms): 193 to 483 s each on 16 vCPUs (AMD EPYC, Intel Xeon).", "optB88-vdW single point on a slab, with a search for lower electronic states, 2 runs (80 to 85 atoms): 49 to 179 s each on 16 vCPUs (AMD EPYC, Intel Xeon).", "RPBE single point on a slab, with a search for lower electronic states, 2 runs (80 to 85 atoms): 56 to 185 s each on 16 vCPUs (AMD EPYC, Intel Xeon).", "rev-vdW-DF2 force constants of an adsorbate by finite differences in the DFT code (85 atoms): 1,505 s on 16 vCPUs (Intel Xeon)."]}